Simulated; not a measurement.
{"formula": "TiSe2", "space_group": "P-3m1", "property": "the optical frequencies, with the atoms that move in each", "method": {"name": "lattice dynamics at Γ, starting from the crystal as relaxed in revPBE", "program": "our DFT code", "run_in": "revPBE", "as_run": ["Our DFT code calculated the vibrations at Γ by perturbation theory in revPBE, for the relaxed crystal."], "in_general": "The harmonic frequencies at the zone centre of the primitive cell are calculated in the ground state's own method and magnetic order, for a metal or an insulator. They leave out the longitudinal shift, anharmonicity and the rest of the zone, so they can't show that a crystal is stable. Against 15 or more crystals' measurements, r²SCAN's and HSE06's highest frequency was typically 2 or 3% off, more if soft. Our DFT code gives the force constants, or VASP the forces on displaced atoms, from which our own scripts take them. The scripts impose the crystal's symmetry and the acoustic sum rule, and find the modes."}, "notes": ["Our DFT code calculated the vibrations at Γ by perturbation theory in revPBE, for the relaxed crystal."], "caution": "Some of these results are doubtful; see the notes after them.", "values": {"lowest_optical_vibration_at_Γ_in_cm⁻¹": 96, "highest_vibration_at_Γ_without_the_longitudinal_shift_in_cm⁻¹": 287}, "structure": {"cell": {"a": 3.574, "c": 9.089}, "sites": [["Ti", "1a", 0, 0, 0], ["Se", "2d", "1/3", "2/3", 0.1703]], "relaxed_in": "revPBE", "starting_structure": "a measured one from the Crystallography Open Database"}, "notes_on_the_results": {"notes": ["Optical vibrations at Γ in cm⁻¹, each with the element that has the largest share of its kinetic energy: 96 (×2, 77% Ti), 130 (×2, 100% Se), 185 (100% Se), 287 (77% Ti).", "Each element's frequency in cm⁻¹, if one of its atoms moved in every primitive cell, all in step, with the other atoms held, as a root mean square over sites and directions: Ti 161 and Se 123. That leaves out the forces between an atom and its own copies, the nearest 3.6 Å away, so an atom that moved alone could be far faster. The root mean square of all the frequencies at Γ, with the three acoustic ones as zero, is 137 cm⁻¹."], "on_the_method": {"caveats": ["Its layers, chains or molecules are all but unbound in this functional, so its volume probably depends on where the relaxation stopped."]}}, "run_times": {"this_calculation": ["Our DFT code, revPBE DFPT Γ-point phonons with their ground state (3 atoms, 1,944 k-points): 34 s on 16 vCPUs (Intel Xeon)."]}}